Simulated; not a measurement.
{"what": "the O 1s, Ga 2p, Al 2p and N 1s XPS lines at a defect", "defect": "a dangling bond on N, backed by two Al and one Ga", "passivant": "O in place of the N", "place": "1.0 Å into the Al₀.₂₅Ga₀.₇₅N from interface 2, the N face, (000-1), of Al₀.₂₅Ga₀.₇₅N under SiO₂", "stack": "SiO₂ on the polar faces of Al₀.₂₅Ga₀.₇₅N", "series": ["XPS lines: O in place of the N on the dangling bonds in a stack of SiO₂ on the polar faces of Al₀.₂₅Ga₀.₇₅N"], "model": "The clean cell has 266 atoms and is 11.5 × 11.5 Å in the plane. It repeats 12 Å of Al₀.₂₅Ga₀.₇₅N and 13 Å of amorphous SiO₂, with no vacuum. In the plane the Al₀.₂₅Ga₀.₇₅N has r²SCAN's lattice constant of GaN (a = 3.184 Å). About a quarter of each plane's cations are Al, at random, but its band edges are an ordered alloy's. The film is one small, fully bonded network of about 2.3 g/cm³, which stands in for the glass. Interface 1 has nine Ga–O and three Al–O bonds to the film. Interface 2 has seven N–Si and four N–Ga bonds to the film, with four Ga atoms in the film beside it. Both faces' bonding was chosen by counting electrons, to fill every bond and to offset the crystal's polarisation. The cell has one threefold Al atom and three threefold O atoms. The cell began with the bonds of a model of SiO₂ on the polar faces of GaN. That is one of 48 networks that were annealed by switching bonds under a model of springs, with six H atoms on chosen sorts of site. The learned potential PET-MAD relaxed the lowest, and r²SCAN chose among eight for a low energy, a clean gap, a small field in the channel and a usual density. The cell was aged until 47 anneals and pushes with PET-MAD proposed nothing that r²SCAN put 0.01 eV lower. r²SCAN then relaxed its atoms and its period. A real interface has many local structures, and this is only one.", "method": "XPS binding energies by ΔSCF in VASP 6.6.1, with plane waves to 420 eV and PAW potentials, in the screened hybrid HSE06, the meta-GGA r²SCAN and the GGA PBEsol, each self-consistent. A binding energy is the total energy with one core electron taken from one atom, less the ground state's, with the atoms held. The valence electrons relax about the hole. The hole is spherical and has no spin, and the other core electrons are frozen, so there are no multiplets, spin–orbit splittings, satellites or widths. The structures were relaxed beforehand in our DFT code's HSE06. The runs have the one k-point (¼, ¼, ¼). The electron leaves the cell, and the hole's periodic images are removed by this study's own solution of Komsa and Pasquarello's model, with the layers' calculated optical permittivities. That leaves a lone hole at its nearest interface, with the thick layer on each side going on for ever, and with any layer of under 8.5 Å between them as it is. No layer has free carriers. The defect has the lowest form that a search found near its site, from starts that were built by rule or proposed by learned potentials. It's named as it was built, and its bonds show what it became. Only a few of the added and near atoms have a hole. Most near ones were picked for a bond to an added atom or for the largest change of their potential in our DFT code, so they aren't typical. Each charge has the spin that a search for lower electronic states found in our DFT code, and keeps it with the hole. Of the charges that stayed at the defect, those given are up to three that HSE06 has lowest as the Fermi level crosses the gap of Al₀.₂₅Ga₀.₇₅N, with the one at its top, and the neutral one of a bare O vacancy. None under −4 was tried, and those over +4 only for some impurities and added protons. The defect's own images are removed by that model too, with static permittivities, and its cell is lined up with the clean stack at the far atoms. The PAW files are Al_GW, Ga_d, H, N, O and Si_GW. VASP's warning from BRMIX comes once, as a charged cell's run starts from neutral atoms' densities, and is harmless there. Where mixing didn't settle, a run went on by direct minimisation, and any error from FEXCP is that first try's.", "known_errors": "Against measurements, this study's HSE06 values (r²SCAN's at metals) were off on average by 0.32 eV (28.4%) in 55 shifts of atoms at interfaces or defects (with the right sign in 50 of the 51 of 0.3 eV or more), 0.33 eV (12.1%) in 16 shifts between layers (with the right sign in 16 of the 16 of 0.3 eV or more) and 0.42 eV (42% of a typical shift of 1 eV) in 38 lines counted from another element's or from a metal's Fermi level. Our marks are 25% with nine right signs in ten for each of the first two groups, and 0.5 eV for the third. By those, the first misses. Without GeO₂'s values, whose miss led us to change Ge's PAW file, the first group was 0.29 eV (26.6%) off, and the first misses. 49 more measured values have no calculated one. A measured peak's assignment to a bonding is itself often inferred, and some were measured on another shell, as Ga's and Ge's 3d. Of the shifts in the first two groups, O's 12 were 0.50 eV (32.1%) off; Ga's 6 were 0.39 eV (55%) off, too small. As a test of the frozen core, HSE06's shifts between gas molecules were set against all-electron ΔSCF in PySCF: O 1s was, on average over 15 shifts, 0.02 eV (1%) off; Ga 2p was, on average over 2 shifts, 0.08 eV (5%) too large; Al 2p was, on average over 2 shifts, 0.15 eV (12%) off; N 1s was, on average over 5 shifts, 0.07 eV (2%) off. In r²SCAN, a cell of twice the area moved six shifts in three clean stacks by up to 0.04 eV (4% of a shift of 1 eV), and a 4 × 4 mesh of k-points by up to 0.01. A shift between two layers includes this model's interface dipole. Its error can only be judged from the band offsets, which have the functional's own error too. In our DFT code's HSE06 its barrier for holes from Al₀.₂₅Ga₀.₇₅N into amorphous SiO₂, at its (0001) face, is 2.27 eV (70%) under one laboratory's measurement. Over this study's defects the size checks average 0.02, 0.03 and 0.07 eV at charges 0, ±1 and ±2 (about 9, 3 and 6% of the initial-state changes), though far-reaching forms have none. At ±3 and ±4, where few have one, the correction for the defect's images averages 0.4 eV (25%). No higher charge has one, so those are the least sure. ", "conventions": "A shift is positive where the binding energy is higher, and counts from a layer's mean line in the clean stack: O 1s from that of the amorphous SiO₂ and Ga 2p, Al 2p and N 1s from that of the Al₀.₂₅Ga₀.₇₅N. A mean line is that of the layer's regular inner atoms, with their mean initial state and the mean screening of up to three of them. A shift's initial-state part is that of the core's Kohn–Sham level in the ground state, and its final-state part is the rest, which comes from how the hole is screened. Each binding energy is calculated as a difference from the same line in a gas, and put on an absolute scale by the measured O 1s at 539.9 eV in H₂O (as given in Huang, J. Chem. Theory Comput., 20, 7990, 2024), Al 2p at 79.33 eV in Al(C₅H₇O₂)₃ (as given in Schaaf, Lawrence Berkeley Laboratory preprint LBL-4176, 1975, on an old scale that is probably about 0.2 eV low) and N 1s at 405.56 eV in NH₃ (as given in Huang, J. Chem. Theory Comput., 20, 7990, 2024). A shift uses no measured value. The valence edge of Al₀.₂₅Ga₀.₇₅N is its bulk's, at the layer's middle in the clean stack, in each functional's own bands, and a crystal's includes spin–orbit coupling. Its distance from this cell's last filled level is our DFT code's, with r²SCAN's for PBEsol. A measurement from the Fermi level is higher by that level's height over the edge. An IAO charge is an atom's charge in our DFT code's intrinsic atomic orbitals, in HSE06, without the hole. Atoms keep their numbers in the clean stack. A depth counts from the plane that divides two layers, which an interface's own atoms can lie on either side of. Interface 1 is the metal face, (0001), of Al₀.₂₅Ga₀.₇₅N under SiO₂. Interface 2 is the N face, (000-1), of Al₀.₂₅Ga₀.₇₅N under SiO₂. Added atoms follow the last. A change is an atom's binding energy with the defect, less its own in the clean stack. Places in Å count from the defect's centre, with z across the layers.", "mean_lines_of_the_clean_stack": [{"line": "Al 2p", "layer": "Al₀.₂₅Ga₀.₇₅N", "inner_atoms": 12, "of_which_a_hole_counts_in_the_mean": 1, "shift_eV": "the zero", "Al 2p binding energy from the valence edge of Al₀.₂₅Ga₀.₇₅N, eV": {"HSE06": 71.51, "r²SCAN": 72.07, "PBEsol": 72.4}, "standard_deviation_of_their_initial_state_shifts_in_PBEsol_eV": 0.14, "slope_of_the_layer's_initial_state_shifts_along_z_in_PBEsol_eV_per_nm": -0.15, "part of the line that is screening by the other layers, in the continuum model, eV": 0.05}, {"line": "Ga 2p", "layer": "Al₀.₂₅Ga₀.₇₅N", "inner_atoms": 33, "of_which_a_hole_counts_in_the_mean": 1, "shift_eV": "the zero", "Ga 2p binding energy from the valence edge of Al₀.₂₅Ga₀.₇₅N, less that of gaseous GaCl₃ from the vacuum, eV": {"HSE06": -11.26, "r²SCAN": -10.67, "PBEsol": -10.31}, "standard_deviation_of_their_initial_state_shifts_in_PBEsol_eV": 0.1, "slope_of_the_layer's_initial_state_shifts_along_z_in_PBEsol_eV_per_nm": -0.15, "part of the line that is screening by the other layers, in the continuum model, eV": 0.05}, {"line": "N 1s", "layer": "Al₀.₂₅Ga₀.₇₅N", "inner_atoms": 45, "of_which_a_hole_counts_in_the_mean": 1, "shift_eV": "the zero", "N 1s binding energy from the valence edge of Al₀.₂₅Ga₀.₇₅N, eV": {"HSE06": 394.99, "r²SCAN": 395.46, "PBEsol": 395.95}, "standard_deviation_of_their_initial_state_shifts_in_PBEsol_eV": 0.16, "slope_of_the_layer's_initial_state_shifts_along_z_in_PBEsol_eV_per_nm": -0.15, "part of the line that is screening by the other layers, in the continuum model, eV": 0.05}, {"line": "O 1s", "layer": "amorphous SiO₂", "inner_atoms": 37, "of_which_a_hole_counts_in_the_mean": 3, "shift_eV": "the zero", "O 1s binding energy from the valence edge of Al₀.₂₅Ga₀.₇₅N, eV": {"HSE06": 529.44, "r²SCAN": 530.07, "PBEsol": 530.38}, "standard_deviation_of_their_initial_state_shifts_in_PBEsol_eV": 0.17, "slope_of_the_layer's_initial_state_shifts_along_z_in_PBEsol_eV_per_nm": 0.0, "part of the line that is screening by the other layers, in the continuum model, eV": -0.11}], "the_same_atoms_in_the_clean_stack": [{"atom": "Ga29", "place": "1.2 Å into the Al₀.₂₅Ga₀.₇₅N from interface 2", "bonds_angstrom": {"N3": 1.922, "N15": 1.947, "N44": 1.978, "N13": 2.02}, "iao_charge": 0.88, "Ga 2p shift, eV": {"HSE06": 0.51, "r²SCAN": 0.48, "PBEsol": 0.46}, "parts_of_PBEsol's_shift_eV": {"initial_state": 0.3, "final_state": 0.16}}, {"atom": "Al22", "place": "1.3 Å into the Al₀.₂₅Ga₀.₇₅N from interface 2", "bonds_angstrom": {"N15": 1.896, "N1": 1.905, "N37": 1.92, "N6": 1.937}, "iao_charge": 1.09, "Al 2p shift, eV": {"HSE06": 0.46, "r²SCAN": 0.45, "PBEsol": 0.42}, "parts_of_PBEsol's_shift_eV": {"initial_state": 0.27, "final_state": 0.15}}, {"atom": "N13", "place": "0.5 Å into the Al₀.₂₅Ga₀.₇₅N from interface 2", "bonds_angstrom": {"Si192": 1.799, "Ga26": 1.983, "Ga27": 2.018, "Ga29": 2.02}, "iao_charge": -0.9, "N 1s shift, eV": {"HSE06": 0.9, "r²SCAN": 0.89, "PBEsol": 0.85}, "parts_of_PBEsol's_shift_eV": {"initial_state": 0.69, "final_state": 0.16}}], "with_the_defect": [{"charge": "0", "net_spin_moment_mu_B": 0, "Fermi levels at which our DFT code's HSE06 has it lowest of the charges that stayed at the defect, in eV over the valence edge of Al₀.₂₅Ga₀.₇₅N where that layer comes nearest, in a gap of 3.72 eV": [0.0, 3.72], "place": "1.0 Å into the Al₀.₂₅Ga₀.₇₅N from interface 2", "new_bonds_angstrom": {"Al22–O267": 1.81, "Ga29–O267": 1.94, "Al30–O267": 1.82}, "atoms_with_a_hole": [{"atom": "O267", "which": "added", "place": "1.0 Å into the Al₀.₂₅Ga₀.₇₅N from interface 2", "bonds_angstrom": {"Al22": 1.813, "Al30": 1.82, "Ga29": 1.939}, "bond_angles_degrees": [116, 118, 119], "iao_charge": -0.83, "O 1s shift, eV": {"HSE06": -0.09, "r²SCAN": -0.12, "PBEsol": -0.13}, "parts_of_PBEsol's_shift_eV": {"initial_state": 1.05, "final_state": -1.18}}, {"atom": "Ga29", "which": "bonded to the added O", "place": "1.2 Å into the Al₀.₂₅Ga₀.₇₅N from interface 2", "bonds_angstrom": {"N3": 1.911, "O267": 1.939, "N44": 1.969, "N13": 2.003}, "iao_charge": 0.95, "Ga 2p shift, eV": {"HSE06": 0.88, "r²SCAN": 0.84, "PBEsol": 0.8}, "parts_of_PBEsol's_shift_eV": {"initial_state": 0.54, "final_state": 0.26}, "change_eV": {"HSE06": 0.37, "r²SCAN": 0.35, "PBEsol": 0.33}, "parts_of_PBEsol's_change_eV": {"initial_state": 0.24, "final_state": 0.09}}, {"atom": "Al22", "which": "bonded to the added O", "place": "1.3 Å into the Al₀.₂₅Ga₀.₇₅N from interface 2", "bonds_angstrom": {"O267": 1.813, "N1": 1.903, "N37": 1.929, "N6": 1.933}, "iao_charge": 1.15, "Al 2p shift, eV": {"HSE06": 0.78, "r²SCAN": 0.77, "PBEsol": 0.71}, "parts_of_PBEsol's_shift_eV": {"initial_state": 0.51, "final_state": 0.2}, "change_eV": {"HSE06": 0.32, "r²SCAN": 0.32, "PBEsol": 0.3}, "parts_of_PBEsol's_change_eV": {"initial_state": 0.24, "final_state": 0.06}}, {"atom": "N13", "which": "3.3 Å from the defect's centre", "place": "0.5 Å into the Al₀.₂₅Ga₀.₇₅N from interface 2", "bonds_angstrom": {"Si192": 1.803, "Ga26": 2.0, "Ga29": 2.003, "Ga27": 2.021}, "iao_charge": -0.9, "N 1s shift, eV": {"HSE06": 1.03, "r²SCAN": 1.02, "PBEsol": 0.97}, "parts_of_PBEsol's_shift_eV": {"initial_state": 0.83, "final_state": 0.14}, "change_eV": {"HSE06": 0.13, "r²SCAN": 0.13, "PBEsol": 0.12}, "parts_of_PBEsol's_change_eV": {"initial_state": 0.14, "final_state": -0.02}}], "near_atoms_angstrom": {"O267": [0.0, 0.0, 0.0], "Al22": [1.73, 0.49, 0.24], "Al30": [-1.26, 1.26, 0.38], "Ga29": [-0.49, -1.87, 0.2], "Ga60": [0.01, -0.07, 2.8], "N37": [1.82, 0.41, 2.16], "N45": [-1.33, 1.23, 2.26], "N44": [-0.5, -1.86, 2.17], "O166": [-1.29, 1.38, -2.28], "O216": [1.81, 0.9, -2.26], "N14": [-2.97, 0.73, -0.18], "N6": [2.98, -0.74, -0.59], "N9": [-0.83, 3.02, -0.1], "N1": [2.14, 2.31, -0.16], "N3": [0.86, -3.11, -0.33], "N13": [-2.27, -2.38, -0.55], "O164": [1.39, -1.66, -2.74]}, "PBEsol's initial-state changes of the near atoms' lines, with no hole, eV": {"Al22 2p": 0.24, "Al30 2p": 0.24, "Ga29 2p": 0.24, "Ga60 2p": -0.04, "N37 1s": -0.05, "N45 1s": -0.04, "N44 1s": 0.03, "O166 1s": -0.11, "O216 1s": -0.04, "N14 1s": 0.02, "N6 1s": 0.05, "N9 1s": 0.0, "N1 1s": 0.02, "N3 1s": 0.13, "N13 1s": 0.14, "O164 1s": -0.03}}], "agreement_of_the_functionals_on_the_changes": {"margin": 0.1, "all methods": {"on_each_atom's_sign": {"agree": 3, "disagree": 0}, "on_each_pair's_order": {"agree": 2, "disagree": 0, "too_close_to_tell": 1}}, "r²SCAN against HSE06": {"on_each_atom's_sign": {"agree": 3, "disagree": 0}, "on_each_pair's_order": {"agree": 2, "disagree": 0, "too_close_to_tell": 1}, "mean_difference": -0.00667, "mean_absolute_difference_as_percent_of_the_mean_size": 2.4, "mean_absolute_difference_in_changes_between_atoms_as_percent_of_their_mean_size": 8.3}, "PBEsol against HSE06": {"on_each_atom's_sign": {"agree": 3, "disagree": 0}, "on_each_pair's_order": {"agree": 2, "disagree": 0, "too_close_to_tell": 1}, "mean_difference": -0.0233, "mean_absolute_difference_as_percent_of_the_mean_size": 8.5, "mean_absolute_difference_in_changes_between_atoms_as_percent_of_their_mean_size": 12.5}}, "median minutes for one hole on 32 CPUs, with each functional starting from the last one's orbitals": {"PBEsol": 4.8, "r²SCAN": 5.0, "HSE06": 41.2}, "run_times": ["single points of the ground state in VASP, in PBEsol, then r²SCAN, then HSE06, 2 runs (265 to 266 atoms): 3,289 to 4,450 s each on 32 vCPUs (AMD EPYC).", "single points with a core hole in VASP, in PBEsol, then r²SCAN, then HSE06, 13 runs (265 to 266 atoms): 2,367 to 6,198 s each on 32 vCPUs (AMD EPYC, Intel Xeon)."]}